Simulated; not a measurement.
{"formula": "LiNpBe2H8", "space_group": "P-3m1", "property": "refractive index and optical absorption", "method": {"name": "r²SCAN by independent particles, moved to HSE06's gap, without excitons, local fields, phonons or spin–orbit coupling", "program": "dft", "known_error": "We have no test on magnets, and in our tests on 54 other crystals with direct gaps over 1.2 eV, it missed the refractive index measured below the gap by 3% on average."}, "notes": ["In a magnet one shift for all transitions is crude, and those within an ion's own shell, which colour many such crystals, are missing. With Np, spin–orbit coupling could lower the edge by anything from almost nothing to about 1.2 eV, and no value from this spectrum is corrected for that. If p, d or f levels of Np form a band edge, spin–orbit coupling mixes them, which can brighten a weak or forbidden transition, though not one that parity forbids, and can shrink the spread between polarisations. r²SCAN misplaces the f levels of Np, so the transitions from or to them are unreliable.", "Spin–orbit coupling, which is left out, splits a partly filled f shell, and may change the gap and this spectrum markedly.", "The onsets share the error of HSE06's gap. We have no test on such magnets, and in our tests on four magnetic dioxides of actinides HSE06 missed the measured gap by 0.3 eV on average.", "The remaining notes are on the crystal's structure and ground state.", "A partly filled 5f shell has several states in r²SCAN, and a calculation can end in one that is up to 0.1 eV per atom above the lowest, with another gap and another ranking of the magnetic orders.", "The ground state's moments on neptunium are the spins alone, without the orbital moments that spin–orbit coupling brings. The real moments on neptunium, and their order, may be quite different, or they may vanish.", "r²SCAN puts the filled 5f levels of neptunium too high and the empty ones too low, so the real gap may be much wider than r²SCAN's.", "With spin–orbit coupling a gap in r²SCAN is usually too narrow, so it needn't be nearer the real one than the gap without.", "r²SCAN can choose the wrong magnetic order, or give one to a crystal that really has none."], "caution": "The crystal's structure or ground state is in some doubt; see the notes after the results.", "structure": {"cell": {"a": 4.519, "c": 6.541}, "sites": [["Li", "1a", 0, 0, 0], ["Np", "1b", 0, 0, 0.5], ["Be", "2d", "1/3", "2/3", 0.2697], ["H", "2d", "1/3", "2/3", 0.4994], ["H", "6i", 0.1607, 0.8393, 0.2145]], "relaxed_in": "r²SCAN", "starting_structure": "a calculated one from the Alexandria database"}, "values": {"refractive_index_at_long_wavelengths": 1.97, "electronic_permittivity": 3.88, "refractive_index_at_589_nm": 2.08, "refractive_index_at_589_nm_by_polarisation": {"across c": 2.13, "along c": 1.97}, "birefringence_at_long_wavelengths": 0.085, "birefringence_at_589_nm": 0.157, "abbe_number": null, "onset_of_direct_absorption_at_1_per_μm_eV": 2.56, "onset_above_band_gap_eV": 0.03, "onset_of_direct_absorption_at_10_per_μm_eV": 3.86, "direct_absorption_at_589_nm_per_μm": 0, "efficiency_of_an_ideal_solar_cell_0.5_μm_thick_by_direct_absorption_percent": 11.4}, "ground_state": {"method": "r²SCAN", "program": "dft", "energy_above_hull_meV_per_atom": 12, "magnetic_order": "ferromagnetic", "kind_of_order_is_decided_in_this_method": false}, "notes_on_the_results": {"notes": ["Every transition is moved up by 1.05 eV, which makes the least direct gap 2.53 eV, as in HSE06. That is also its band gap.", "The transition across r²SCAN's least direct gap, at A, is weak: its Kane energy 2|p|²/m is 0.43 eV, as a mean over polarisations (0.64 across c and 0.00 along c). That is summed over the 2 transitions within about 0.03 eV of the lowest. The first transition at that point whose mean Kane energy is 1 eV or more lies 0.09 eV higher.", "Some polarisation reaches 1 per μm at 2.54 eV, and at 2.67 eV all of them do, a spread of 0.13 eV. By axis, it is first reached at 2.54 eV across c and 2.67 eV along c.", "Up to 10 eV, the mean ε₂, smoothed by 0.1 eV, has peaks of 1.2 at 2.9 eV, 1.3 at 4.0 eV, 5.9 at 6.7 eV and 4.7 at 7.9 eV.", "The mean index rises by 0.2137 from 656 to 486 nm, for an Abbe number of 5.1, which doesn't count, since the crystal absorbs at or near those wavelengths.", "Sunlight (AM1.5G) offers 5.9 mA/cm² above the band gap of 2.53 eV, of which a film 500 nm thick on a mirror, with no reflection at its front, absorbs 5.5. With only the radiative loss of a perfect absorber with that gap, a film's efficiency would be 11.4%.", "The remaining notes are on the crystal's structure and ground state.", "The magnetic order is undecided, since the lowest states are too close to rank with confidence.", "The gap depends on the order: in r²SCAN and on the same k-points, another state, with opposed spins and no net moment, has a gap that is 0.07 eV wider."]}, "run_times": {"this_property": ["HSE06 single point, 2 runs (12 atoms, 72 k-points, spin-polarised): 22 to 27 s each on 16 vCPUs (Intel Xeon).", "PBEsol+U single point, 2 runs (12 atoms, 36 k-points, spin-polarised): 3 to 4 s each on 4 vCPUs (Intel Xeon).", "PBEsol+U search for the lowest filling of the orbitals (12 atoms, 36 k-points, spin-polarised, light settings): 3 s on 4 vCPUs (AMD EPYC).", "r²SCAN single point with independent-particle optics, 2 runs (12 atoms, 384 k-points, spin-polarised): 32 s (1 k-point for the optics, 28 empty bands) and 6.3 min (42 empty bands, k·p interpolation between the k-points) on 4 vCPUs (Intel Xeon).", "Together these used 41 vCPU-minutes."]}}